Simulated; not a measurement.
{"formula": "CeZnSbN", "space_group": "P4/nmm", "property": "Mössbauer parameters", "of": {"nucleus": "121Sb"}, "method": {"name": "r²SCAN", "program": "dft", "known_error": "In our tests its isomer shifts missed 16 measured ones by 0.5 mm/s on average, and its quadrupole couplings missed 83 measured ones of various elements, three of them Sb's, by 10% in the median."}, "notes": ["The parameters are for atoms at rest. Velocities are for the γ ray of 37.13 keV. The coupling is eQVzz, for the ground level's tabulated quadrupole moment Q of −543 mb (Stone, IAEA, INDC(NDS)-0833, 2021).", "The isomer shift is against InSb, from the density at the nucleus by a straight line that is fitted to the measured shifts of 16 sites. In our tests that line put InSb itself at +0.47 mm/s, and not at zero. How well it ranks similar crystals hasn't been tested.", "Spin–orbit coupling is left out, which can move the gradients at and beside Ce and Sb. In our tests it moved some heavy elements' by next to nothing, and Bi's in Bi₂Se₃ by over half.", "The remaining notes are on the crystal's structure and ground state.", "With spin–orbit coupling a gap in r²SCAN is usually too narrow, so it needn't be nearer the real one than the gap without."], "caution": "The crystal's structure or ground state is in some doubt; see the notes after the results.", "structure": {"origin_choice": 2, "cell": {"a": 4.111, "c": 9.586}, "sites": [["Ce", "2c", 0.25, 0.25, 0.3901], ["Zn", "2a", 0.75, 0.25, 0], ["Sb", "2c", 0.25, 0.25, 0.8161], ["N", "2b", 0.75, 0.25, 0.5]], "relaxed_in": "r²SCAN", "starting_structure": "a calculated one, made by putting other elements into a structure from the Materials Project or the Crystallography Open Database and relaxing it with the learned potential PET-OMat"}, "values": {"sites": {"Sb": {"isomer_shift_mm_per_s": 0.24, "quadrupole_coupling_mm_per_s": -1.76, "Vzz_1e21_V_per_m2": 4.02, "asymmetry": 0, "Vzz_axis": "along c"}}}, "ground_state": {"method": "r²SCAN", "program": "dft", "energy_above_hull_meV_per_atom": 0, "magnetic_order": "none"}, "notes_on_the_results": {"notes": ["By Löwdin's projections, Sb's valence shell holds 1.72 s and 4.23 p electrons, of which the p orbital along the axis of Vzz holds 1.39 electrons, and the two across it 1.42 each on average. These counts move charge from anions to cations, so they compare only between sites with like neighbours, and to about 0.03 electron. In our tests an imbalance of under 0.2 electron followed the gradient poorly. In a few test crystals an s electron was worth about −19 mm/s of shift, and a p electron +1.", "The remaining notes are on the crystal's structure and ground state.", "In r²SCAN, a gap as narrow as this crystal's is often half the real one, or less.", "Spin–orbit coupling takes the ground state's density of states at the Fermi level from 0.00 to 0.55 per eV per atom."]}, "run_times": {"this_property": ["r²SCAN single point with electric field gradients (8 atoms, 256 k-points): 41 s on 4 vCPUs (Intel Xeon).", "r²SCAN single point (8 atoms, 256 k-points): 15 s on 4 vCPUs (AMD EPYC).", "Together these used 3.7 vCPU-minutes."]}}